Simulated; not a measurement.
{"formula": "MgV2O4", "space_group": "I4_1/a", "property": "barrier to an ion's migration", "of": {"ion": "Mg", "charge": 2, "mechanism": "interstitial", "path": "the easiest"}, "method": {"name": "r²SCAN+U (U = 1 eV on V) in a supercell, on paths from nudged elastic bands in the learned potential PET-OMat", "program": "The DFT code, with UPET 0.3.1 and ASE 3.30 for the paths", "known_error": "For insulators' own interstitials we have compared only four barriers with measurements, and plain r²SCAN was 0.2 to 0.4 eV too low for F in three fluorites, and 0.06 for Ag in AgBr; none of those tests was on a magnet."}, "notes": ["The barrier is the least energy, above the lowest form of one isolated interstitial, at which the hops that were found join into an endless path. The energy to make the interstitial, its binding to other defects, and zero-point motion are left out.", "The supercell has 56 atoms and repeats every 8.5 Å, with the crystal's lattice held. The interstitial is made by adding Mg²⁺, against a uniform background charge, so no polaron goes with it.", "The potential's own figures and the hops' lengths come from structures that the learned potential PET-OMat relaxed and DFT didn't. The potential was trained on PBE, and has no notion of charge.", "Within one search, any second potential only recalculates the energies, with no atom moved, and its figures aren't given here.", "The search follows a limited number of forms and hops, and can miss a lower path.", "Fixed settings of the search for hops, unless a run says otherwise: BFGS relaxes the defect's forms to 0.015 eV/Å or for 150 steps, whichever comes first. Each hop is first relaxed halfway along, in up to 5 of the roomiest ways past the atoms in between. Only hops that may bear on a barrier, and a few more, get a band, by one of those ways. Another way gets one only if its middle lies below that band's top, so a lower way can be missed. A band starts with 5 to 9 images between its ends, and has springs of 1 eV/Å² and the improved tangent. FIRE moves it to 0.3 eV/Å or for 25 steps, and then, with its top image climbing and looser limits for the others, to 0.04 eV/Å or for 80 steps. A band that passes a resting place is split there. A top image that hasn't settled is then moved on its own, by BFGS. A hop is given up if its ends relax to other places, if over 0.12 eV/Å is left on its top image, or if an atom jumps over 2.2 Å between images. In a larger cell BFGS relaxes each form and saddle to 0.01 eV/Å or for 110 steps, with a saddle kept from moving along its unstable mode, or along its band if none is found. It counts as lost there if its fastest atom's distance to one of its 4 nearest neighbours changes by over 0.3 Å. Any band still running 120 minutes into the search is stopped, and so is any relaxation at 180 minutes.", "Fixed settings of the denser bands in PET-OMat: up to 12 hops that still have no saddle, and may decide the easiest path or the barrier that was asked for, get such bands from two starts, and keep the lower. Those have 7 to 35 images between their ends, whatever number the run has set, and springs of 5 eV/Å². FIRE moves them whole for up to 250 steps, and only then do their top images climb, by BFGS. They are given up 220 minutes into the search, and in this potential the search's other two limits on time are 180 minutes longer than usual.", "Fixed settings of DFT's correction of a hop: it takes up to 10 quasi-Newton steps, which start from the potential's force constants and move no atom over 0.2 Å. They end once the next is predicted to change the energy by under 0.02 eV, or 0.06 after the last that is allowed, and that change is added. A saddle whose first forces reach 0.15 eV/Å (rms) is also tested by a step off it, if any step is left.", "The remaining notes are on the crystal's structure and ground state.", "In our tests on oxides, the gap in r²SCAN with a U missed measured ones by 0.5 eV on average, and was about as often too wide as too narrow.", "r²SCAN+U can choose the wrong magnetic order, or give one to a crystal that really has none.", "With a U, an order of the d orbitals can distort a crystal far more than it really does."], "caution": "Some of these results are doubtful; see the notes after them.", "structure": {"origin_choice": 2, "cell": {"a": 5.991, "c": 8.342}, "sites": [["Mg", "4a", 0, 0.25, 0.125], ["V", "8d", 0, 0, 0.5], ["O", "16f", 0.0083, 0.0189, 0.7396]], "relaxed_in": "r²SCAN+U (U = 1 eV on V)", "starting_structure": "a measured one from the Crystallography Open Database"}, "values": {"barrier_eV": 0.31, "path_crosses_the_crystal": "along c", "hops_calculated_in_DFT": [{"between": "form A and form A", "atoms_move_in_step": false, "atoms_move_by_Å": [1.48, 1.47], "saddle_above_the_lowest_form_eV": 0.31}, {"between": "form B and form B", "atoms_move_in_step": false, "atoms_move_by_Å": [1.48, 1.48], "saddle_above_the_lowest_form_eV": 0.41}, {"between": "form B and form C", "atoms_move_in_step": false, "atoms_move_by_Å": [1.5, 1.48], "saddle_above_the_lowest_form_eV": 0.46}, {"between": "form A and form C", "atoms_move_in_step": false, "atoms_move_by_Å": [1.5, 1.48], "saddle_above_the_lowest_form_eV": 0.46}, {"between": "form A and form B", "atoms_move_in_step": false, "atoms_move_by_Å": [1.48, 1.47, 0.79], "saddle_above_the_lowest_form_eV": 0.46}], "energy_above_the_lowest_form_eV": {"form A": 0.0, "form B": 0.11, "form C": 0.18}, "neighbours_of_the_ion_that_moves_farthest": {"at_the_limiting_saddle": "3 O at 1.85 to 1.94 Å and 2 Mg at 2.57 to 2.99 Å", "nearest_other_atom_there": "O at 2.63 Å", "nearest_O_there_had_they_not_moved": "1.66 to 1.98 Å"}, "by_the_learned_potential_alone": {"barrier_without_size_correction_eV": null, "energies_along_the_limiting_hop_without_size_correction_eV": [0.01, 0.17, 0.33, 0.26, 0.17, 0.26, 0.34, 0.19, 0.03], "limiting_hop_bows_by_Å": 0.0}}, "ground_state": {"method": "r²SCAN+U", "program": "dft", "energy_above_hull_meV_per_atom": 0, "magnetic_order": "antiferromagnetic"}, "notes_on_the_results": {"notes": ["As the potential relaxes it in this supercell, without DFT, the interstitial can rest in several forms. Form A is a pair of Mg atoms 2.59 Å apart, in place of one on a site of Mg. Form B, which is 0.02 eV higher, is a pair of Mg atoms 2.58 Å apart, in place of one on a site of Mg. Form C, which is 0.16 eV higher, is a pair of Mg atoms 2.57 Å apart, in place of one on a site of Mg.", "The barrier isn't corrected for the strain between the defect and its periodic copies, which is often worth 0.1 eV. The potential's correction, from a cell of 280 atoms (15.8 Å), wasn't applied, since its energies shift there against each other by up to 0.15 eV, which is more than strain would explain, so the cell's size may matter more than usual. The potential's own barrier is about the same in both cells, at 0.34 and 0.32 eV.", "In the potential, and before any correction for the cell's size, the limiting hop has a resting place on the way, 0.17 eV below the saddle.", "The supercell's net moment is 0.0 μB with the interstitial at rest, and 0.0 at the saddle. Each was started from one pattern of spins, and other states of the spins or orbitals, which weren't searched, could shift the barrier.", "On the potential's interstitial and saddle, r²SCAN+U found forces of 0.26 eV/Å (rms). Relaxing them in r²SCAN+U moved atoms by up to 0.08 Å. That took 2 steps for the interstitial and 3 steps for the saddle.", "Of 10 candidate hops, the potential has a finished band for 7. With no correction for the cell's size, it has the limiting hop's top at 0.34 eV. The lowest hops that this calculation left to the potential are one from form A to form B, in which 3 atoms move, but not in step, by 1.48, 1.48 and 0.79 Å, with its top at 0.44 eV; one from form A to form B, of 2.31 Å along a, at 0.86 eV. Those with no finished band include one from form A to form B, of 2.30 Å along a, whose roughly relaxed middle lies at 0.83 eV.", "Joining hops into one network in all three directions takes 0.46 eV, by a calculation that rests partly on structures which only the potential relaxed.", "The potential's own barrier has no value, since the interstitial's forms shift against each other by 0.15 eV between supercells of 56 and 280 atoms. Taken as they stand, its energies give 0.34 eV in this supercell. PET-OMat learned the oxides and fluorides of V with a Hubbard U. PET-OMat takes no spins as input, and learned mostly from parallel ones.", "The remaining notes are on the crystal's structure and ground state.", "The crystal's relaxation began in space group Fd-3m with 14 atoms in the primitive cell, and didn't keep that symmetry."]}, "run_times": {"this_property": ["The learned potential PET-OMat, relaxations and nudged elastic bands for an interstitial's hops, then single points of the smaller cell in MACE-MPA-0 (57 atoms, at least 7 paths, minima and saddles relaxed again with 281 atoms): 5.9 min on 16 vCPUs (AMD EPYC).", "The learned potential PET-OMat, finite-difference Hessian to precondition DFT's steps, 8 runs (57 atoms): 32 to 63 s each on 4 vCPUs, summing to 6.1 min.", "r²SCAN+U single point, 14 runs (57 atoms, 1 k-point, spin-polarised, charged cell): 21 s to 2.3 min each on 16 vCPUs (Intel Xeon), summing to 11 min.", "r²SCAN+U single point, 12 runs (57 atoms, 1 k-point, spin-polarised, charged cell): 32 to 68 s each on 4 vCPUs (AMD EPYC), summing to 10 min.", "Together these used 5.6 vCPU-hours."]}}